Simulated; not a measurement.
{"material": "amorphous SiO₂/largely crystalline HfO₂ with an oxide layer of 50% Mo and 50% Y", "family": "dipole layers between amorphous silica and largely crystalline hafnia", "design": {"dopant": "Y", "codopant": "Mo", "share": 50}, "added_cations_1e14_per_cm2": {"Mo": 3.63, "Y": 3.63}, "method": "Learned potentials made this structure. NEP89 quenched the two films, and PET-MAD relaxed them, and then, with every mass set to 25 u, melted the middle of the stack at 5000 K, held it at 3200 K for 4.5 ps, cooled it to 1400 K in 9 ps and then to 100 K, and relaxed it. r²SCAN at 500 eV (PAW, Γ point, dipole correction) then relaxed it for up to 12 steps, towards 0.12 eV/Å. Atoms tagged 0 stayed where the potentials put them, and those tagged 2 moved as one body. The undoped stacks' and crystalline oxides' values were calculated beforehand in the DFT code, with the same PAW files. A threshold shift is the vacuum step of a blank, which is the same stack with a layer of HfO₂, less this stack's.", "check_against_measurements": "This method missed its check: for six elements, differences between mean shifts were 0.32 V off, where 0.25 was allowed and predicting no change gives 0.44. That supports a large change's direction, and not its size. The other quantities are unchecked. No measured shift was compared for Mo. Measured with Y alone, in other stacks: −0.14 V for 0.1 nm of its oxide, and −0.22 V for 0.7 nm (Zheng et al., IEEE Transactions on Electron Devices, 2022).", "limits": "There is no silicon channel, gate metal or fixed charge, and the layer was put at the interface by hand. The potentials have no explicit long-range electrostatics. PET-MAD's energies favour large dipoles more than r²SCAN's do, so it probably exaggerates differences between layers. The slab's free faces can set its gap. The melt's height is fixed by an assumed volume for each oxide, which the added thickness mostly repeats.", "note": "This is one small glass. Its step scatters from glass to glass by 0.6 to 1.2 V, depending on the layer, so only the mean of many is a prediction. A state's shares are as the DFT code divides it among the atoms, and another division would give other shares.", "zero_of_the_shifts": "The blank only adds HfO₂ to HfO₂, which should shift nothing, yet its vacuum step lies 0.26 ± 0.05 V from that of the stack with no layer, for an unknown cause. So the zero of these shifts is unsure by about that much, and those from the blank were mostly more negative than the measured ones. This layer's mean shift is negative from the blank and positive from the stack with no layer, so the calculation doesn't show which way it moves a threshold.", "threshold_shift_of_all_cells_V": {"mean": -0.226, "standard_error": 0.074, "cells": 128, "mean_from_the_stack_with_no_layer": 0.039}, "r2SCAN": {"vacuum_step_hafnia_less_silica_eV": -1.81, "slab_gap_eV": 2.326, "highest_filled_state_shares": {"O": 0.95, "Si": 0.0, "Hf": 0.05, "Mo": 0.0, "Y": 0.0}, "lowest_empty_state_shares": {"O": 0.38, "Si": 0.0, "Hf": 0.06, "Mo": 0.56, "Y": 0.01}, "threshold_shift_V": 0.72, "largest_force_left_eV_per_angstrom": 0.092, "dopants": {"Mo": {"effective_coordination_number": 4.37, "oxygen_bond_angstrom": 1.81, "share_of_its_oxygens_on_Si": 0.22, "share_of_its_oxygens_on_Hf": 0.56}, "Y": {"effective_coordination_number": 4.68, "oxygen_bond_angstrom": 2.239, "share_of_its_oxygens_on_Si": 0.22, "share_of_its_oxygens_on_Hf": 0.56}}, "Si_O_Si_bridges": 43, "oxygens_on_one_Si": 10, "O_O_bonds": 0}, "structure_from_the_learned_potentials": {"cell_angstrom": [10.5, 10.5, 30.0], "elements": "O O O Si O O Si Si O O O O O O Si O O Si Si O O O Si O O Si Si Si Si O O O Si Si O O O O O O O O O Si O Si O O O O O O Si Si Si O Si O Si O Si O O Si O Si Si O O O O O O O Hf Hf O O O Hf O O O Hf O Hf Hf O O O O Hf O Hf O O Hf O Hf O Hf O O Hf O Hf O O O O O O Hf O O O O Hf Hf Hf O O O O O Hf O Hf O O O Hf Hf Hf O O Hf O Hf O O O O O O O Mo O O O O O O Mo O Y Mo O Mo Y O O O O O O O Y Y O", "tags": "01010100010011000111100111110000001010000111001100110011100000001111001121211112211112222111111121111222212212222111221122211112121121122122112111111111111111111111111111", "positions_angstrom": [[1.491, 1.993, 8.725], [3.879, 2.534, 10.217], [9.067, 2.102, 5.219], [4.943, 10.15, 13.183], [9.126, 8.83, 7.377], [4.56, 5.054, 10.977], [10.117, 4.784, 8.101], [3.852, 3.66, 6.388], [1.049, 8.034, 7.444], [4.703, 7.792, 10.506], [8.272, 7.332, 5.376], [5.706, 0.946, 7.946], [7.347, 2.17, 9.649], [0.258, 10.159, 8.904], [5.2, 6.271, 7.003], [8.322, 10.027, 5.182], [3.523, 3.583, 7.948], [0.64, 0.996, 9.704], [4.398, 3.517, 11.386], [2.008, 4.183, 10.124], [8.224, 8.709, 11.945], [2.605, 4.09, 5.476], [10.39, 8.672, 8.379], [1.476, 0.611, 11.031], [0.873, 6.186, 11.428], [8.449, 2.105, 10.837], [7.477, 9.958, 11.354], [0.668, 4.678, 10.881], [1.323, 4.971, 5.85], [8.034, 4.657, 5.573], [4.728, 7.453, 5.997], [4.507, 6.543, 8.45], [7.152, 0.854, 8.697], [3.943, 8.838, 6.293], [2.286, 7.727, 9.821], [4.949, 4.838, 6.298], [10.038, 4.716, 9.701], [9.481, 3.463, 7.397], [6.614, 1.457, 5.5], [8.233, 0.871, 7.478], [0.058, 4.29, 5.111], [7.318, 10.08, 9.701], [10.349, 3.851, 16.77], [3.763, 7.806, 9.151], [1.112, 4.947, 7.478], [1.286, 8.006, 5.831], [9.88, 1.91, 10.13], [5.697, 2.967, 12.243], [4.82, 10.1, 5.866], [6.773, 6.34, 7.264], [0.364, 3.797, 12.188], [10.18, 7.687, 9.624], [9.26, 3.594, 5.78], [5.319, 1.043, 6.356], [2.684, 3.033, 9.194], [6.356, 6.53, 12.268], [4.85, 2.643, 13.612], [9.29, 6.03, 7.462], [9.034, 8.709, 5.752], [0.013, 8.662, 5.103], [8.076, 6.075, 6.38], [2.578, 8.879, 5.442], [1.52, 6.485, 5.354], [8.101, 0.973, 5.855], [5.99, 10.106, 11.997], [4.922, 6.563, 11.606], [0.916, 7.595, 10.669], [3.764, 6.747, 12.742], [3.565, 8.89, 7.872], [4.25, 2.17, 5.96], [4.921, 1.079, 13.98], [8.233, 0.845, 11.813], [6.813, 5.375, 24.191], [10.42, 5.072, 22.274], [4.101, 5.612, 24.291], [3.649, 9.158, 20.347], [9.369, 10.21, 19.867], [3.544, 0.258, 19.025], [5.755, 3.65, 17.702], [4.218, 1.71, 24.33], [8.125, 0.261, 24.333], [5.76, 9.757, 19.93], [5.267, 7.469, 17.721], [9.289, 5.933, 20.611], [9.47, 7.433, 15.902], [6.883, 7.303, 23.504], [1.319, 3.568, 22.721], [5.18, 7.325, 24.724], [10.399, 3.493, 24.31], [2.62, 7.154, 21.461], [1.696, 5.461, 14.445], [9.169, 1.635, 20.218], [3.427, 3.129, 12.77], [2.857, 6.991, 14.403], [8.112, 1.431, 21.934], [3.232, 8.112, 16.183], [9.476, 9.083, 24.126], [1.554, 9.911, 20.705], [3.661, 5.671, 20.808], [9.805, 6.873, 18.75], [0.278, 8.851, 19.638], [7.942, 8.061, 24.897], [8.228, 6.186, 22.36], [9.091, 5.112, 23.884], [5.608, 1.959, 22.897], [7.188, 4.092, 19.043], [2.632, 2.119, 23.248], [4.812, 5.4, 22.476], [9.266, 0.933, 16.432], [2.247, 5.025, 23.728], [2.896, 0.002, 24.49], [8.4, 9.016, 22.415], [6.303, 3.881, 22.742], [4.818, 7.39, 20.317], [3.48, 9.884, 22.218], [2.332, 4.234, 21.127], [10.174, 6.772, 24.37], [4.091, 8.939, 23.96], [5.861, 8.62, 16.042], [6.412, 7.895, 19.255], [4.548, 3.66, 24.805], [5.409, 0.02, 24.45], [7.936, 3.3, 23.789], [0.171, 1.884, 18.692], [7.421, 6.199, 19.746], [5.998, 4.82, 16.024], [7.558, 2.006, 19.085], [9.303, 1.804, 23.667], [0.376, 9.425, 17.596], [0.124, 0.355, 24.278], [3.948, 5.747, 16.113], [9.018, 9.274, 16.584], [6.745, 0.12, 22.824], [9.739, 5.899, 17.059], [6.207, 3.952, 20.789], [2.794, 7.353, 24.186], [1.605, 0.223, 22.757], [4.947, 10.295, 16.772], [1.211, 6.83, 22.979], [5.716, 8.774, 22.557], [0.198, 1.833, 22.027], [9.108, 3.973, 19.966], [0.753, 8.799, 23.093], [1.449, 6.14, 17.187], [7.364, 3.948, 14.551], [4.997, 8.92, 14.202], [0.036, 2.084, 16.957], [9.874, 2.902, 14.414], [0.682, 8.786, 11.729], [8.299, 3.435, 11.782], [6.369, 6.689, 15.324], [3.501, 10.15, 12.386], [2.602, 8.175, 18.72], [8.779, 3.935, 13.489], [0.073, 7.383, 21.069], [1.539, 3.43, 13.944], [3.102, 6.63, 17.511], [1.606, 1.625, 16.277], [1.714, 10.063, 12.653], [7.751, 7.433, 13.574], [7.445, 8.972, 17.727], [1.155, 0.853, 13.652], [7.884, 5.085, 17.222], [1.866, 8.753, 13.957], [7.617, 9.204, 15.12], [3.63, 5.489, 18.782], [9.2, 5.62, 13.575], [5.583, 0.896, 18.477], [2.639, 9.988, 17.196], [4.869, 3.544, 14.911]]}, "structure_after_r2SCAN": {"cell_angstrom": [10.5, 10.5, 30.0], "elements": "O O O Si O O Si Si O O O O O O Si O O Si Si O O O Si O O Si Si Si Si O O O Si Si O O O O O O O O O Si O Si O O O O O O Si Si Si O Si O Si O Si O O Si O Si Si O O O O O O O Hf Hf O O O Hf O O O Hf O Hf Hf O O O O Hf O Hf O O Hf O Hf O Hf O O Hf O Hf O O O O O O Hf O O O O Hf Hf Hf O O O O O Hf O Hf O O O Hf Hf Hf O O Hf O Hf O O O O O O O Mo O O O O O O Mo O Y Mo O Mo Y O O O O O O O Y Y O", "tags": "01010100010011000111100111110000001010000111001100110011100000001111001121211112211112222111111121111222212212222111221122211112121121122122112111111111111111111111111111", "positions_angstrom": [[1.491, 1.993, 8.725], [3.889, 2.548, 10.21], [9.067, 2.102, 5.219], [4.907, 10.23, 13.114], [9.126, 8.83, 7.377], [4.617, 5.096, 10.941], [10.117, 4.784, 8.101], [3.852, 3.66, 6.388], [1.049, 8.034, 7.444], [4.737, 7.825, 10.491], [8.272, 7.332, 5.376], [5.706, 0.946, 7.946], [7.311, 2.195, 9.629], [0.256, 10.162, 8.906], [5.2, 6.271, 7.003], [8.322, 10.027, 5.182], [3.523, 3.583, 7.948], [0.601, 1.019, 9.686], [4.421, 3.565, 11.345], [2.028, 4.193, 10.118], [8.258, 8.826, 12.002], [2.605, 4.09, 5.476], [10.39, 8.672, 8.379], [1.417, 0.689, 11.041], [0.936, 6.219, 11.41], [8.423, 2.18, 10.809], [7.495, 10.046, 11.374], [0.697, 4.719, 10.866], [1.323, 4.971, 5.85], [8.034, 4.657, 5.573], [4.728, 7.453, 5.997], [4.507, 6.543, 8.45], [7.152, 0.854, 8.697], [3.943, 8.838, 6.293], [2.31, 7.774, 9.829], [4.949, 4.838, 6.298], [10.058, 4.742, 9.7], [9.481, 3.463, 7.397], [6.614, 1.457, 5.5], [8.233, 0.871, 7.478], [0.058, 4.29, 5.111], [7.361, 10.108, 9.72], [10.286, 4.025, 16.801], [3.78, 7.817, 9.148], [1.112, 4.947, 7.478], [1.286, 8.006, 5.831], [9.837, 1.936, 10.079], [5.72, 3.001, 12.198], [4.82, 10.1, 5.866], [6.773, 6.34, 7.264], [0.363, 3.845, 12.17], [10.193, 7.69, 9.627], [9.26, 3.594, 5.78], [5.319, 1.043, 6.356], [2.687, 3.031, 9.191], [6.393, 6.599, 12.272], [4.869, 2.716, 13.569], [9.29, 6.03, 7.462], [9.034, 8.709, 5.752], [0.013, 8.662, 5.103], [8.076, 6.075, 6.38], [2.578, 8.879, 5.442], [1.52, 6.485, 5.354], [8.101, 0.973, 5.855], [5.988, 10.181, 11.962], [4.967, 6.599, 11.589], [0.936, 7.634, 10.666], [3.801, 6.759, 12.72], [3.565, 8.89, 7.872], [4.25, 2.17, 5.96], [4.875, 1.15, 13.928], [8.212, 0.951, 11.827], [6.601, 5.614, 24.121], [10.213, 5.306, 22.212], [3.889, 5.851, 24.221], [3.476, 9.387, 20.284], [9.196, 10.402, 19.79], [3.351, 0.468, 18.937], [5.632, 3.852, 17.641], [4.005, 1.948, 24.261], [7.913, 0.499, 24.263], [5.573, 10.002, 19.866], [5.132, 7.653, 17.699], [9.116, 6.138, 20.554], [9.329, 7.613, 15.837], [6.67, 7.541, 23.435], [1.107, 3.807, 22.652], [4.967, 7.564, 24.654], [10.187, 3.731, 24.24], [2.407, 7.394, 21.375], [1.717, 5.486, 14.372], [8.996, 1.833, 20.159], [3.454, 3.226, 12.741], [2.86, 7.026, 14.353], [7.913, 1.65, 21.863], [3.221, 8.279, 16.092], [9.263, 9.321, 24.056], [1.376, 10.122, 20.625], [3.453, 5.908, 20.744], [9.735, 7.008, 18.684], [0.118, 9.054, 19.572], [7.729, 8.299, 24.828], [8.016, 6.424, 22.29], [8.879, 5.35, 23.815], [5.396, 2.197, 22.828], [7.053, 4.291, 18.988], [2.419, 2.357, 23.179], [4.599, 5.638, 22.406], [9.152, 1.142, 16.429], [2.035, 5.263, 23.658], [2.684, 0.24, 24.42], [8.188, 9.254, 22.346], [6.091, 4.119, 22.673], [4.651, 7.612, 20.275], [3.278, 10.137, 22.147], [2.115, 4.482, 21.058], [9.962, 7.01, 24.301], [3.878, 9.177, 23.89], [5.74, 8.79, 16.012], [6.249, 8.128, 19.233], [4.336, 3.898, 24.736], [5.197, 0.258, 24.381], [7.724, 3.538, 23.719], [0.066, 2.058, 18.703], [7.281, 6.425, 19.653], [5.983, 4.978, 15.957], [7.386, 2.206, 19.032], [9.09, 2.042, 23.598], [0.246, 9.605, 17.531], [-0.089, 0.593, 24.208], [3.905, 5.886, 16.054], [8.874, 9.477, 16.535], [6.533, 0.358, 22.755], [9.673, 6.081, 16.99], [6.034, 4.191, 20.722], [2.582, 7.591, 24.116], [1.392, 0.461, 22.687], [4.838, 10.482, 16.731], [0.999, 7.068, 22.909], [5.504, 9.012, 22.488], [-0.008, 2.063, 21.956], [8.943, 4.155, 19.941], [0.541, 9.037, 23.024], [1.38, 6.398, 17.046], [7.394, 4.212, 14.461], [4.934, 9.012, 14.141], [-0.048, 2.256, 16.965], [9.856, 3.1, 14.41], [0.675, 8.841, 11.698], [8.309, 3.537, 11.716], [6.306, 6.867, 15.325], [3.485, 10.211, 12.289], [2.491, 8.368, 18.63], [8.81, 4.114, 13.402], [-0.155, 7.625, 21.028], [1.536, 3.437, 13.93], [3.048, 6.826, 17.429], [1.523, 1.785, 16.277], [1.709, 10.124, 12.62], [7.746, 7.549, 13.614], [7.335, 9.113, 17.689], [1.187, 0.907, 13.666], [7.811, 5.24, 17.163], [1.874, 8.797, 13.892], [7.496, 9.41, 15.08], [3.498, 5.686, 18.726], [9.262, 5.792, 13.427], [5.369, 1.16, 18.412], [2.516, 10.148, 17.105], [4.934, 3.62, 14.861]]}, "run_times": ["melt and quench of 2 cells with the learned potential PET-MAD, 64 runs (170 atoms): 2,051 to 5,493 s each on 4 vCPUs (AMD EPYC, Intel Xeon).", "r²SCAN relaxation, 128 runs (170 atoms): 131 to 1,350 s each on 16 vCPUs (AMD EPYC, Intel Xeon).", "HSE06 single point, 4 runs (170 atoms): 487 to 845 s each on 16 vCPUs (AMD EPYC, Intel Xeon)."]}